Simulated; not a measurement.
{"title": "HBr splitting its H–Br bond, from starts over GaBr and N, on bare GaN(10-10) (after 1 HBr)", "sort": "a cation's further halogenation", "process": "chemical etching, by neutral molecules or atoms in a vacuum, with no ions, light or solvent", "equation": "*GaBr + HBr(g) → *GaBr–Br + H (on 1 N), where Br99 is shared with Ga87", "notation": "A star marks an atom that is bound to the rest of the solid, a dot a dangling bond, and (g) one molecule or atom in the gas. A cation is written with every halogen that touches it, shared ones included, and without its other anions, so that isn't its valence.", "surface": "bare GaN(10-10). The surface had already been through *Ga + *N + HBr(g) → *Ga–Br + *N–H. Each earlier step gave the lowest such product that a search found, whatever its barrier.", "molecules": ["HBr, hydrogen bromide"], "series": [{"series": "A molecule parts over two of the surface's atoms (the etchant: HBr; the proton's relay: none; the earlier steps: 1 × HBr on one cation; the atoms to which its halves are drawn: a cation and N)", "what_changes": "the surface and its site", "here": "bare GaN(10-10); Ga and N"}, {"series": "A molecule parts over two of the surface's atoms (the etchant: HBr; the proton's relay: none; the surface: bare GaN(10-10); the atoms to which its halves are drawn: Ga and N; the earlier steps' gas: HBr)", "what_changes": "the number of earlier steps on that atom", "here": "1"}, {"series": "A molecule parts over two of the surface's atoms (the etchant: HX; the proton's relay: none; the surface: bare GaN(10-10); the earlier steps: 1 × HX on one Ga; the atoms to which its halves are drawn: Ga and N)", "what_changes": "the halogen X", "here": "Br"}], "method": {"slab": "The slab was cut from the bulk crystal, with 4 bilayers and a bare, relaxed back. The lowest 2 are held. For this record DFT relaxed all but the 48 held atoms of the slab's 98 (Ga₄₈N₄₈HBr), in a periodic cell of 10.85 by 10.35 Å at 118° (0.99 nm²) that is 25 Å high. The cell's sides and the held atoms' places were set beforehand, with our DFT code, another plane-wave PAW code.", "dft": "Plane-wave PAW DFT in VASP 6.6.1, with a cutoff of 500 eV, the Γ point alone, Gaussian smearing of 0.01 eV and a dipole correction. Each gas is one molecule in a box, at the same cutoff. The PAW datasets are VASP's Br_GW, Ga_d, H_GW and N_GW_new, whose projectors are applied in real space on slabs. Structures were converged on r²SCAN+rVV10's own forces, to 0.03 eV/Å unless a doubt says otherwise, by our optimiser, in which a learned potential only chooses the next point. Each energy is then a single point from a fresh start, with its total moment held at a whole number. Where a closed shell on a slab had orbitals that polarise easily, or a narrow gap, a start with opposed moments was tried too, and a triplet if that won, if the gap was narrow or, in r²SCAN+rVV10, if one atom had filled and empty levels close together. A molecule with a small gap was tried at other total moments. Other methods began from r²SCAN+rVV10's moments, and on a slab kept an open shell's total. The lowest state is given, and that search can miss a lower one. The values in HSE06-D3(BJ), rev-vdW-DF2 and RPBE are such single points on r²SCAN+rVV10's structures, and not those methods' own minima or saddles. RPBE has no dispersion term, so can put a state that dispersion binds, as it does a large adsorbed molecule, far too high. Short launches in RPBE start each run, seed its spins, and print the charges of r²SCAN+rVV10's orbitals, which they then hold still. Their energies and forces, of which VASP can warn, aren't used. HSE06's exact exchange is on VASP's coarser grid (PRECFOCK = Fast), which by an estimate puts about 1% of such cases off by 0.02 to 0.05 eV, or over 10% of a small value.", "search": "Paths were searched with the potential PET-MAD (PET-MAD-S 1.6, learned from r²SCAN without spin), with D3(BJ) added. From 5 choices of reacting atoms it relaxed 97 poses with the bonds half made, tried to climb from 5 of them to saddles, and drove the bonds from 26 other starts, and found 3 paths, repeats included. The choices were of these sorts: over two bonded atoms; over two atoms that aren't bonded. 2 of the lowest paths were then tried in DFT. Each saddle has a negative curvature in DFT, and was followed down on both sides. A lower path, or another reaction altogether, may exist. Any barrier between the gas and the path's start wasn't searched for in DFT. Beside those counts, a second search from 25 new starts, with another learned potential, offered DFT one further path.", "zero_point_terms": "They are harmonic, from the vibrations of 12 atoms at and around the reacting bonds, with all the others held. DFT's are from central differences of 0.03 Å, which soften the turning of an X–H, so that a free H₂'s or HF's reads up to about 200i cm⁻¹. "}, "known_errors": ["This sort of step hasn't been checked against measurements. Where 17 saddles from the same search were set against experiments, mostly for small molecules on silicon and metals, r²SCAN+rVV10's energy from the gas was off by 0.38 eV on average (70% of their mean size), and too low in 16. These checks, and any counts of repeated searches, are from calculations in our DFT code, another code. The quickest 26 of 28 steps that were searched afresh in both codes had the same sort of outcome, though in one a search found only a part of the path. Their r²SCAN+rVV10 barriers and other energies differed by a mean 0.018 eV (under 2%), and by at most 0.05 eV but for two reaction energies (0.13 and 0.28 eV), whose searches probably found different products. The other 2 weren't compared.", "In a random 44 steps with a whole barrier, a harder search from another seed moved that by a mean 0.04 eV (3%), and lowered no highest saddle by over 0.05 eV, but in two it found only a barrier 0.3 or 0.5 eV (5 or 48%) higher. Of eight with a partial or stray path, it lowered one by 1.05 eV (75% of those barriers' mean). Of 11 with no barrier, it gave a saddle in one. ", "Energies are electronic ones, extrapolated to no smearing, with no zero-point, thermal or entropy terms and no spin–orbit coupling. They hold for this slab and coverage, and the slab's size wasn't varied for this case.", "A surface that earlier steps prepared may not be in its lowest form. "], "doubts": ["Some of these results are doubtful; see the notes after them."], "reacting_bonds": {"mechanism_searched": "The molecule's Br goes to Ga. Its H is drawn towards N, but may end elsewhere.", "site_and_mechanism": "over two atoms that aren't bonded", "bonds_to_form": ["Ga85–Br99"], "bonds_to_break": ["Br99–H100"], "pairs_that_the_search_drew_together": ["N93–H100"]}, "outcome": "Two saddles were found on the path. The reacting atom loses a halogen on the way, so the path doesn't end in the named product. On its path the gas has already split at other atoms by intermediate 1, at -3.09 eV in r²SCAN+rVV10, and the way on to the named cation is uphill.", "values": [{"quantity": "barrier, on a path to another product", "definition": "The energy of saddle 2 less that of intermediate 1. It's the path's largest rise from a minimum to a later saddle.", "eV": {"r²SCAN+rVV10": 0.38, "HSE06-D3(BJ)": 0.42, "rev-vdW-DF2": 0.33, "RPBE": 0.38}, "agreement": "The slab's 3 methods with dispersion span 0.09 eV, or 24% of r²SCAN+rVV10's value.", "zero_point_term_to_add_eV": {"r²SCAN+rVV10": -0.01}}, {"quantity": "saddle's energy from the gas, on a path to another product", "definition": "The energy of saddle 1 less that of the reactants apart. It's negative where the saddle lies below the gas's level.", "eV": {"r²SCAN+rVV10": -0.64, "HSE06-D3(BJ)": -0.67, "rev-vdW-DF2": -0.56, "RPBE": -0.08}, "agreement": "The slab's 3 methods with dispersion agree on the sign, and span 0.11 eV, or 17% of r²SCAN+rVV10's value. RPBE, without dispersion, has the same sign as r²SCAN+rVV10.", "zero_point_term_to_add_eV": {"r²SCAN+rVV10": 0.03}}, {"quantity": "reverse barrier, on a path to another product", "definition": "The energy of saddle 1 less that of intermediate 1. It's the largest such rise on the way back from the path's end.", "eV": {"r²SCAN+rVV10": 2.46, "HSE06-D3(BJ)": 2.53, "rev-vdW-DF2": 2.29, "RPBE": 2.27}, "agreement": "The slab's 3 methods with dispersion span 0.24 eV, or 10% of r²SCAN+rVV10's value.", "zero_point_term_to_add_eV": {"r²SCAN+rVV10": -0.14}}, {"quantity": "adsorption energy", "definition": "The energy of the adsorbed complex less that of the reactants apart. It's negative where the gas binds, before it reacts. Only places near the reacting sites were searched.", "eV": {"r²SCAN+rVV10": -0.82, "HSE06-D3(BJ)": -0.84, "rev-vdW-DF2": -0.75, "RPBE": -0.21}, "agreement": "The slab's 3 methods with dispersion agree on the sign, and span 0.09 eV, or 11% of r²SCAN+rVV10's value. RPBE, without dispersion, has the same sign as r²SCAN+rVV10.", "zero_point_term_to_add_eV": {"r²SCAN+rVV10": 0.01}}, {"quantity": "reaction energy, with further reactions", "definition": "The energy of the path's end less that of the reactants apart. It's negative where the step releases energy. The product is the minimum in which this path ends, and may not be the lowest. It isn't that of the equation as written, since other bonds have changed too (in the path's end, Ga85–Br97 parted).", "eV": {"r²SCAN+rVV10": -2.76, "HSE06-D3(BJ)": -2.84, "rev-vdW-DF2": -2.56, "RPBE": -2.05}, "agreement": "The slab's 3 methods with dispersion agree on the sign, and span 0.28 eV, or 10% of r²SCAN+rVV10's value. RPBE, without dispersion, has the same sign as r²SCAN+rVV10.", "zero_point_term_to_add_eV": {"r²SCAN+rVV10": 0.16}}], "notes": ["The first search's path had its top at -0.64 eV from the reactants apart in r²SCAN+rVV10, and a saddle at which none of the step's bonds was clearly changing. So the search was repeated from another seed. That gave a path whose saddles and end reach -0.64 eV, and whose end, which may be no minimum or may have reacted further, lies at -2.76 eV. It was less sound or not clearly better, so this record gives the first. The first's end lies at -2.76 eV."], "states": {"about": "All of these are r²SCAN+rVV10's, unless a key names another method. An atom's number is its place in the cell, and a bonded neighbour is any atom within about 1.3 times the sum of the covalent radii, which at a saddle can be a mere contact. Energies count from the surface before the step, with any arriving gas far away. An imaginary wavenumber is from DFT's curvature along a direction that the optimiser's model gave, so its size is roughly a lower limit. Stiff vibrations are the harmonic ones above 1300 cm⁻¹, of the atoms around the reacting bonds alone. A slab's gap and edges are those of the whole thin slab at its k-points, surface states and underside included, so they aren't the material's own. Where a molecule has no bound empty level, its LUMO is a state of its box. The dipole is the whole cell's, and is positive where its positive end is on top. Bader's charges are from VASP's smooth valence density, in basins that critic2 found, and in tests lay up to 0.23 e from those of our DFT code (about 6% of Si's, and 10% of H's). ", "in_order": [{"state": "the surface before the step", "is": "a minimum", "stiff_vibrations_per_cm": [3428], "bonded_neighbours_Å": {"Ga85": "N79 1.94, N81 1.94, N91 1.96, Br97 2.32", "N93": "Ga87 1.82, Ga76 1.88, Ga78 1.89"}, "bader_charges_e": {"Ga85": 1.58, "N93": -1.54}, "gap_eV": {"r²SCAN+rVV10": 1.99, "HSE06-D3(BJ)": 2.9}, "band_edges_from_the_vacuum_eV": {"r²SCAN+rVV10": {"highest_filled": -6.33, "lowest_empty": -4.34}, "HSE06-D3(BJ)": {"highest_filled": -6.81, "lowest_empty": -3.91}}, "dipole_e_Å": -0.25}, {"state": "the arriving gas", "is": "a molecule of HBr", "lengths_Å": {"Br99–H100": 1.42}, "stiff_vibrations_per_cm": [2650], "bonded_neighbours_Å": {"Br99": "H100 1.42", "H100": "Br99 1.42"}, "bader_charges_e": {"Br99": -0.13, "H100": 0.13}, "homo_lumo_gap_eV": {"r²SCAN+rVV10": 6.77, "HSE06-D3(BJ)": 7.31}}, {"state": "the adsorbed complex", "is": "a minimum off the path, the lowest that was found with the gas whole, which may lie at another site", "energy_eV": -0.82, "lengths_Å": {"Br99–H100": 1.56, "Br99–Ga87": 2.57, "H100–Br97": 1.91}, "stiff_vibrations_per_cm": [1402, 3441], "bonded_neighbours_Å": {"Ga87": "N93 1.85, N83 1.94, N81 1.94, Br99 2.57", "Br97": "Ga85 2.41", "Br99": "H100 1.56, Ga87 2.57", "H100": "Br99 1.56"}, "bader_charges_e": {"Ga87": 1.55, "Br97": -0.48, "Br99": -0.31, "H100": 0.27, "sum over the atoms from the gas": -0.04}, "gap_eV": {"r²SCAN+rVV10": 2.0, "HSE06-D3(BJ)": 2.91}, "dipole_e_Å": 0.02, "other_bonds_since_the_reactants": "Ga87–Br99 formed"}, {"state": "the path's start", "is": "a minimum", "energy_eV": -0.68, "lengths_Å": {"Ga85–Br99": 4.2, "Br99–H100": 1.44, "N93–H100": 3.5}, "other_bonds_since_the_reactants": "Ga87–Br99 formed"}, {"state": "saddle 1", "is": "a saddle", "energy_eV": -0.64, "lengths_Å": {"Ga85–Br99": 4.38, "Br99–H100": 1.44, "N93–H100": 2.54}, "angles_deg": {"H100–Br99–Ga85": 82}, "stiff_vibrations_per_cm": [2451, 3432], "bonded_neighbours_Å": {"Ga85": "N81 1.94, N79 1.94, N91 1.96, Br97 2.33", "N93": "Ga87 1.85, Ga76 1.88, Ga78 1.89", "Br99": "H100 1.44, Ga87 2.68", "H100": "Br99 1.44"}, "bader_charges_e": {"Ga85": 1.58, "N93": -1.57, "Br99": -0.12, "H100": 0.2, "sum over the atoms from the gas": 0.08}, "gap_eV": {"r²SCAN+rVV10": 2.01, "HSE06-D3(BJ)": 2.91}, "dipole_e_Å": 0.02, "other_bonds_since_the_reactants": "Ga87–Br99 formed"}, {"state": "intermediate 1", "is": "a minimum", "energy_eV": -3.09, "lengths_Å": {"Ga85–Br99": 4.28, "Br99–H100": 3.02, "N93–H100": 1.02}, "stiff_vibrations_per_cm": [3429, 3430], "bonded_neighbours_Å": {"Ga85": "N81 1.94, N79 1.94, N91 1.97, Br97 2.32", "N93": "H100 1.02, Ga76 1.92, Ga78 1.95, Ga87 1.97", "Br99": "Ga87 2.32", "H100": "N93 1.02"}, "bader_charges_e": {"Ga85": 1.58, "N93": -1.52, "Br99": -0.55, "H100": 0.44, "sum over the atoms from the gas": -0.11}, "gap_eV": {"r²SCAN+rVV10": 2.03, "HSE06-D3(BJ)": 2.91}, "dipole_e_Å": -0.4, "other_bonds_since_the_reactants": "Ga87–Br99 formed"}, {"state": "saddle 2", "is": "a saddle", "energy_eV": -2.72, "lengths_Å": {"Ga85–Br99": 2.79, "Br99–H100": 3.09, "N93–H100": 1.02}, "angles_deg": {"H100–Br99–Ga85": 86}, "stiff_vibrations_per_cm": [3439, 3443], "bonded_neighbours_Å": {"Ga85": "N79 1.91, N81 1.92, N91 1.95, Br99 2.79", "N93": "H100 1.02, Ga76 1.94, Ga87 1.95, Ga78 1.96", "Br99": "Ga87 2.46, Ga85 2.79", "H100": "N93 1.02"}, "bader_charges_e": {"Ga85": 1.59, "N93": -1.51, "Br99": -0.53, "H100": 0.44, "sum over the atoms from the gas": -0.1}, "gap_eV": {"r²SCAN+rVV10": 1.74, "HSE06-D3(BJ)": 2.62}, "dipole_e_Å": -0.23, "other_bonds_since_the_reactants": "Ga87–Br99 and Ga90–Br97 formed, and Ga85–Br97 parted"}, {"state": "the path's end", "is": "a minimum", "energy_eV": -2.76, "lengths_Å": {"Ga85–Br99": 2.62, "Br99–H100": 3.17, "N93–H100": 1.02}, "stiff_vibrations_per_cm": [3437, 3443], "bonded_neighbours_Å": {"Ga85": "N79 1.91, N81 1.91, N91 1.94, Br99 2.62", "N93": "H100 1.02, Ga87 1.94, Ga76 1.94, Ga78 1.97", "Br99": "Ga87 2.55, Ga85 2.62", "H100": "N93 1.02"}, "bader_charges_e": {"Ga85": 1.58, "N93": -1.51, "Br99": -0.52, "H100": 0.44, "sum over the atoms from the gas": -0.08}, "gap_eV": {"r²SCAN+rVV10": 1.71, "HSE06-D3(BJ)": 2.6}, "dipole_e_Å": -0.27, "other_bonds_since_the_reactants": "Ga87–Br99 and Ga90–Br97 formed, and Ga85–Br97 parted"}]}, "structures": {"about": "Positions in Å of the reacting groups and the atoms that hold them, with the vacuum along +z. The minima and saddles are r²SCAN+rVV10's. The slab is periodic in its plane, so two bonded atoms may be printed a cell apart.", "the path's start": "Ga76 -2.09 10.62 14.28; Ga78 0.64 12.10 14.36; N79 -3.39 6.26 14.23; N81 -0.63 7.77 14.27; Ga85 -2.32 7.56 15.19; Ga87 0.42 9.20 15.00; N91 -3.23 9.29 15.10; N93 -0.45 10.80 15.18; Br97 -2.40 7.06 17.47; Br99 1.22 8.20 17.36; H100 0.60 9.24 18.13", "saddle 1": "Ga76 -2.09 10.62 14.28; Ga78 0.64 12.10 14.35; N79 -3.39 6.26 14.23; N81 -0.63 7.77 14.27; Ga85 -2.32 7.56 15.19; Ga87 0.43 9.19 14.98; N91 -3.23 9.29 15.10; N93 -0.45 10.80 15.18; Br97 -2.33 7.06 17.47; Br99 1.11 8.93 17.55; H100 0.41 10.19 17.49", "saddle 2": "Ga76 -2.15 10.60 14.23; Ga78 0.69 12.16 14.29; N79 -3.38 6.28 14.23; N81 -0.63 7.77 14.16; Ga85 -2.27 7.55 15.13; Ga87 0.42 9.04 15.13; N91 -3.22 9.25 15.14; N93 -0.44 10.79 15.12; Br97 -4.04 6.07 17.35; Br99 -0.54 8.17 17.22; H100 -0.59 11.05 16.09", "the path's end": "Ga76 -2.15 10.61 14.22; Ga78 0.69 12.17 14.29; N79 -3.40 6.28 14.33; N81 -0.61 7.77 14.12; Ga85 -2.24 7.58 15.10; Ga87 0.41 9.04 15.10; N91 -3.22 9.26 15.12; N93 -0.43 10.79 15.12; Br97 -4.90 5.41 17.46; Br99 -0.71 8.07 17.17; H100 -0.58 11.06 16.10"}, "notes_on_the_results": {"doubts": ["By the path's end, Ga85–Br97 parted too. The search didn't ask for that, and the energies include it.", "One of the potential's lowest adsorbed complexes reacted as DFT relaxed it, by this step or another, so there may be a way with no barrier.", "At saddle 1 none of the step's own bonds is clearly forming or breaking: each is either well beyond a bond's length or little changed by the unstable mode, in which H100 moves most. So it's either a very loose saddle or that of another motion on the way, such as a group's turning. Values that rest on it are this path's, and a better path may lie lower."]}, "run_times": ["search for the lowest product with the learned potential PET-MAD and D3(BJ), 2 runs (98 to 100 atoms): 213 to 216 s each on 16 vCPUs (AMD EPYC).", "r²SCAN+rVV10 relaxation in VASP, with the learned potential PET-MAD choosing the steps, 3 runs (96 to 98 atoms): 570 to 1,180 s each on 16 vCPUs (AMD EPYC).", "r²SCAN+rVV10 single point in VASP, after a rough start in RPBE, 20 runs (96 to 100 atoms): 219 to 860 s each on 32 vCPUs (AMD EPYC, Intel Xeon).", "r²SCAN+rVV10 relaxation of a molecule in VASP, with the learned potential PET-MAD choosing the steps (2 atoms): 61 s on 8 vCPUs (AMD EPYC).", "r²SCAN+rVV10 single point of a molecule in VASP, after a rough start in RPBE (2 atoms): 95 s on 8 vCPUs (AMD EPYC).", "relaxations with the learned potential PET-MAD and D3(BJ) (98 atoms): 108 s on 8 vCPUs (AMD EPYC).", "search for the step's paths with the learned potential PET-MAD and D3(BJ), 2 runs (100 atoms): 6,469 to 8,167 s each on 16 vCPUs (AMD EPYC).", "starts for a second search with the learned potential PET-MAD and D3(BJ), 2 runs (100 atoms): 231 to 285 s each on 8 vCPUs (AMD EPYC).", "searches for saddles and their ends with a learned potential, and not DFT, 2 runs (100 atoms): 119 to 143 s each on one shared H100.", "single points on a second search's paths with the learned potential PET-MAD and D3(BJ), 2 runs (100 atoms): 75 to 81 s each on 4 vCPUs (AMD EPYC).", "r²SCAN+rVV10 relaxation in VASP, with the learned potential PET-MAD choosing the steps, 7 runs (98 to 100 atoms): 366 to 1,535 s each on 32 vCPUs (AMD EPYC, Intel Xeon).", "r²SCAN+rVV10 search for saddles and their ends in VASP, with the learned potential PET-MAD choosing the steps, 6 runs (100 atoms): 3,041 to 8,410 s each on 32 vCPUs (AMD EPYC).", "rev-vdW-DF2 single point of a molecule in VASP, after a rough start in RPBE (2 atoms): 32 s on 8 vCPUs (AMD EPYC).", "RPBE single point of a molecule in VASP, after a rough start in RPBE (2 atoms): 15 s on 8 vCPUs (AMD EPYC).", "HSE06-D3(BJ) single point of a molecule in VASP, after a rough start in RPBE (2 atoms): 23 s on 8 vCPUs (AMD EPYC).", "rev-vdW-DF2 single point in VASP, after a rough start in RPBE, 11 runs (98 to 100 atoms): 239 to 812 s each on 16 vCPUs (AMD EPYC).", "RPBE single point in VASP, after a rough start in RPBE, 11 runs (98 to 100 atoms): 179 to 305 s each on 16 vCPUs (AMD EPYC, Intel Xeon).", "HSE06-D3(BJ) single point in VASP, after a rough start in RPBE, 11 runs (98 to 100 atoms): 494 to 803 s each on 32 vCPUs (AMD EPYC, Intel Xeon).", "r²SCAN+rVV10 force constants by finite differences in VASP, 11 runs (98 to 100 atoms): 4,735 to 11,063 s each on 32 vCPUs (AMD EPYC, Intel Xeon).", "r²SCAN+rVV10 force constants by finite differences in VASP (2 atoms): 238 s on 8 vCPUs (AMD EPYC)."]}